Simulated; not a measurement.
{"molecule": "NCO", "what": "The cross section and rate for the ionisation of the neutral radical of the isocyanato ligand by electrons, with its polarisability, in the gas", "formula": "CNO", "smiles": "[N]=C=O", "about": "Each species is calculated as one molecule in vacuum, in its lowest form found. Molecules are chosen to fill series, and some have never been made.", "method": {"structure": "The lowest form found of the neutral, a doublet, from starts that the learned potential OrbMol-v2 proposed. It was relaxed in ωB97X-D3(BJ), in PySCF.", "cross_section": "The binary-encounter-Bethe (BEB) model of Kim and Rudd (Phys. Rev. A 50, 3954), a formula with no fitted constant, on the binding and kinetic energies of Hartree–Fock orbitals from PySCF 2.15.1. Those are in def2-TZVP. The level with the largest share (100%) of the orbital that ωB97X-D3(BJ)'s ion lacks is moved to ωB97M-V's vertical ionisation energy, as is any that lies above that, and the others keep Hartree–Fock's energies, which are often too deep. The rates depend strongly on those levels, so they're rougher than the peak. It's the total over all the ions that a collision gives, but leaves out excitation followed by autoionisation. Orbitals of like energies are listed together.", "on_G₀W₀'s_levels": "The same sum, on ωB97X-D3(BJ)'s orbitals in that basis, with their binding energies from PySCF's G₀W₀ (density-fitted, by analytic continuation), and with no level moved. Each estimates a band of the photoelectron spectrum, without spin–orbit coupling, though beyond about 20 eV a real band often breaks up into satellites. Levels that DFT puts deeper than 40 eV only keep DFT's energies, and are marked so. A level's make-up is Löwdin's, in the free atoms' orbitals. Each spin has levels of its own, which only roughly stand for the ion's multiplets.", "dipole_and_polarisability": "ωB97M-V without its VV10 term, in PySCF, with all electrons in x2c-TZVPPall and diffuse functions. The polarisability is the electronic part alone, from the dipole in small static fields."}, "checks_against_measurements": ["On 13 measured peak cross sections of main-group molecules (etchants, CO2 and halides of Si, Ga, Ge and Sn), BEB on Hartree–Fock's levels is off by a mean of 1.54 Å² (20.6%), and it misses the limits that were set beforehand (20% in values, 50% in their differences, and 85% of those with the right sign). Its mean signed error is -9.8%, and its largest is 3.71 Å². Its differences between related molecules are 38% off, and 10 of the 11 that are clearly not zero have the right sign. On those 13, BEB on G₀W₀'s levels is off by 22.7%, and misses the limits too. On 7 more (alcohols, oxides of nitrogen and C2H2), which are too few to judge, the two are off by 12.5% and 20.6%, or 16.1% and 19.5% with a rough value for SiMe4.", "The rates, and the cross sections away from the peak, aren't checked.", "On 240 measured photoelectron bands up to 20 eV, of 50 small closed-shell molecules with no metal (matched in order), G₀W₀ is off by a mean of 0.24 eV (1.6%) and at most 1.0 eV, which passes the limit of 3% that was set beforehand. On 58 measured first bands of closed shells, many with heavy atoms, G₀W₀ is off by a mean of 0.15 eV (1.3%) and at most 0.5 eV, which passes the limit of 3% that was set beforehand. Radicals' aren't checked.", "On 16 measured polarisabilities (of hydrides, halides, three metallocenes and OsO4), ωB97M-V is off by a mean of 0.31 Å³ (3.6%), which passes the limit of 6% that was set beforehand, as do its trends. It had no case like this one, so this counts as unchecked."], "vertical_ionisation_energy_eV": {"ωB97M-V": 11.99, "PBE0-D3(BJ)": 12.02, "r²SCAN-D4": 11.99, "B2GP-PLYP-D3(BJ)": 12.1, "CCSD(T)": 12.04}, "Hartree–Fock_orbitals_[binding_eV,kinetic_eV,electrons]": [[12.3, 49.2, 1, "moved to the ionisation energy"], [13.5, 50.6, 1], [15.1, 52.0, 1], [16.2, 42.3, 1], [16.4, 55.1, 1], [17.6, 56.8, 1], [18.9, 51.3, 2], [19.9, 54.3, 1], [21.3, 71.9, 1], [21.9, 72.5, 1], [32.7, 59.4, 1], [35.2, 60.4, 1], [40.6, 74.2, 1], [41.8, 77.9, 1], [310.6, 435.9, 2], [425.5, 602.2, 2], [562.8, 794.5, 2]], "BEB_cross_section_Å²": {"12 eV": 0.000211, "15 eV": 0.138, "20 eV": 0.674, "30 eV": 1.94, "50 eV": 3.25, "70 eV": 3.75, "100 eV": 3.9, "200 eV": 3.4, "500 eV": 2.14, "1000 eV": 1.34}, "its_peak": {"eV": 98, "Å²": 3.9}, "BEB_rate_coefficient_for_Maxwellian_electrons_m³_per_s": {"kT = 2 eV": {"value": 2.1e-17, "with_the_methods'_highest_and_lowest_ionisation_energies": [2.1e-17, 2.1e-17]}, "kT = 3 eV": {"value": 2.7e-16, "with_the_methods'_highest_and_lowest_ionisation_energies": [2.6e-16, 2.7e-16]}, "kT = 5 eV": {"value": 2.6e-15, "with_the_methods'_highest_and_lowest_ionisation_energies": [2.5e-15, 2.6e-15]}, "kT = 10 eV": {"value": 1.8e-14, "with_the_methods'_highest_and_lowest_ionisation_energies": [1.8e-14, 1.8e-14]}}, "on_G₀W₀'s_levels": {"G₀W₀_levels_[binding_eV,kinetic_eV,electrons,make-up]": [[12.1, 53.6, 1, "58% N 2p, 34% O 2p"], [12.6, 54.4, 1, "59% N 2p, 33% O 2p"], [13.5, 55.6, 1, "60% N 2p, 34% O 2p"], [15.1, 56.5, 1, "60% N 2p, 31% N 2s"], [15.8, 57.6, 1, "61% N 2p, 29% N 2s"], [16.4, 47.2, 1, "50% O 2p, 41% C 2p"], [17.2, 49.3, 2, "50% O 2p, 35% C 2p"], [17.8, 50.3, 1, "50% O 2p, 33% C 2p"], [19.0, 73.5, 1, "66% O 2p, 23% O 2s"], [19.4, 73.9, 1, "66% O 2p, 22% O 2s"], [29.1, 61.1, 1, "42% N 2s, 27% C 2p"], [30.1, 61.7, 1, "46% N 2s, 26% C 2p"], [35.5, 77.0, 2, "57% O 2s"], [283.9, 435.2, 2, "99% C 1s", "DFT's"], [394.2, 601.4, 2, "100% N 1s", "DFT's"], [525.9, 793.8, 2, "100% O 1s", "DFT's"]], "BEB_cross_section_Å²": {"15 eV": 0.191, "20 eV": 0.908, "30 eV": 2.32, "50 eV": 3.77, "70 eV": 4.28, "100 eV": 4.41, "200 eV": 3.8, "500 eV": 2.38, "1000 eV": 1.48}, "its_peak": {"eV": 94, "Å²": 4.41}, "BEB_rate_coefficient_for_Maxwellian_electrons_m³_per_s": {"kT = 2 eV": 2.8e-17, "kT = 3 eV": 3.5e-16, "kT = 5 eV": 3.3e-15, "kT = 10 eV": 2.2e-14}, "agreement": "Its first level, at 12.08 eV, is 1% above ωB97M-V's vertical ionisation energy. Its peak is 13% above that on Hartree–Fock's levels, and its rate at kT = 3 eV is 31% above theirs."}, "in_ωB97M-V": {"dipole_moment_D": 0.68, "mean_polarisability_Å³": 3.15}, "atoms_in_ωB97X-D3(BJ)_Å": "N 0.000 0.000 0.000; C -1.206 -0.210 0.000; O -2.360 -0.412 0.001", "run_times": ["ωB97X-D3(BJ) relaxations of a neutral species, with its vibrations, and its single points in four functionals and with spin–orbit coupling, and its ions at that structure, its Hartree–Fock orbitals and its dipole in small fields, in PySCF (3 atoms): 92 s on 4 vCPUs (AMD EPYC).", "ωB97X-D3(BJ) single points of a neutral and its cation, with the neutral's Hartree–Fock orbitals and G0W0 levels, in PySCF (3 atoms): 10 s on 4 vCPUs (AMD EPYC)."]}